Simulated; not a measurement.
{"formula": "Sr6ZrO8", "space_group": "Fm-3m", "property": "point defect", "of": {"defect": "interstitial Zr"}, "method": {"name": "DD-RSH-CAM supercell at one k-point, with the atoms held where r²SCAN left them after a search in PBEsol, and corrected for its size", "program": "VASP 6.6.1, with our DFT code for the band gap and the permittivities, and pydefect 0.10.1 for the correction", "known_error": "This sort of defect wasn't checked systematically, but donors' levels deeper than 0.1 eV were 0.4 eV from measured ones on average, and anion vacancies' 0.2 eV."}, "notes": ["Where Zr has a partly filled d or f shell, its levels are less sure, since its structures and spins come from semilocal functionals, and a hybrid too can misplace such a shell.", "Each charge's spin was chosen at a k-point that splits degenerate levels, and in PBEsol unless another came close there, so a higher one may be the true one. Only its likeliest places were calculated, so a lower one may have been missed. Only the nearest neighbours are listed, so longer bonds may be left out.", "The remaining notes are on the crystal's structure and ground state.", "The gap in r²SCAN is typically 20 to 30% too narrow, by our tests."], "caution": "Some of these results are doubtful; see the notes after them.", "values": {"host_band_gap_eV": 6.92, "stable_charges": [4, 3, 2, 0, -1, -2], "transition_levels": [{"charges": "+4/+3", "above_valence_band_eV": 4.65, "below_conduction_band_eV": 2.27}, {"charges": "+3/+2", "above_valence_band_eV": 5.29, "below_conduction_band_eV": 1.63}, {"charges": "+2/0", "above_valence_band_eV": 5.77, "below_conduction_band_eV": 1.15}, {"charges": "0/-1", "above_valence_band_eV": 6.58, "below_conduction_band_eV": 0.34}, {"charges": "-1/-2", "above_valence_band_eV": 6.58, "below_conduction_band_eV": 0.34}]}, "structure": {"cell": {"a": 10.145}, "sites": [["Sr", "24d", 0, 0.25, 0.25], ["Zr", "4a", 0, 0, 0], ["O", "8c", 0.25, 0.25, 0.25], ["O", "24e", 0.211, 0, 0]], "relaxed_in": "r²SCAN", "starting_structure": "a calculated one from the Alexandria database"}, "ground_state": {"method": "r²SCAN", "program": "our DFT code", "energy_above_hull_meV_per_atom": 19, "magnetic_order": "none"}, "notes_on_the_results": {"notes": ["Charges from +4 to −4 were calculated, in a supercell of 60 atoms whose images lie 10.1 Å apart. There, at one mean-value k-point, away from Γ, VASP relaxed 25 defect structures with PBEsol, and then, with r²SCAN, the best at each charge that the defect held. A relaxation stops, often at its first step in the second functional, once it is predicted to gain under 4 meV more in the first or 8 meV in the second, and that gain is counted. One that runs out of steps may have up to 50 meV left. The size correction (after Kumagai and Oba) uses a static permittivity of 13.7.", "VASP then ran DD-RSH-CAM on nine of the defect's structures and on the perfect cell, with the atoms held. Those are the states that were stable in r²SCAN or might become so, with any other spin that lay lowest in PBEsol but that neither of the two could hold, and the hybrid hasn't tested any other charge. The valence-band top is the perfect cell's highest level, moved by r²SCAN's step from its k-point to the true top, and the gap of 6.9 eV is DD-RSH-CAM's by our DFT code. DD-RSH-CAM's share of exact exchange falls from 100% at short range to 30% at long range, which is the inverse of the crystal's electronic permittivity, and is half way between at 0.4 Å. Where a band edge is made of d levels whose shell isn't full, DD-RSH-CAM's gap can be far too wide: by 1 to 3 eV in the monoxides from MnO to NiO (Liu et al., 2020, J. Phys.: Condens. Matter 32, 015502). In our tests it is 0.7 eV too wide in TiO₂, whose shell is empty, and in LiCoO₂, whose cobalt has no moment, it is 6.5 eV where HSE06 gives 4.2.", "As the Fermi level rises through the gap, the defect's charge goes from +4 to +3, then +2, then 0, then −1, then −2. (+4/+3) lies 4.65 eV above the valence-band top and 2.27 eV below the conduction-band bottom. (+3/+2) lies 5.29 eV above the valence-band top and 1.63 eV below the conduction-band bottom. (+2/0) lies 5.77 eV above the valence-band top and 1.15 eV below the conduction-band bottom. It takes more than one electron at once (negative U), and there the charge +1 lies 0.16 eV higher. (0/−1) lies 6.58 eV above the valence-band top and 0.34 eV below the conduction-band bottom. (−1/−2) lies 6.58 eV above the valence-band top and 0.34 eV below the conduction-band bottom.", "Counting from the valence-band top, the study from r²SCAN's energies, in HSE06's gap of 5.3 eV, has (+4/+3) at 3.42 eV; (+3/+2) at 4.03 eV; (+2/0) at 4.45 eV; (0/−1) at 5.05 eV; (−1/−2) at 5.08 eV. That puts (+4/+3) 1.88 eV, (+3/+2) 1.27 eV, (+2/0) 0.85 eV, (0/−1) 0.25 eV and (−1/−2) 0.22 eV below HSE06's conduction-band bottom.", "At a charge of +4, it has 3 O at 1.97 Å, and 3 O atoms have moved 0.9 to 1.0 Å towards it. At a charge of +3, with one unpaired electron and 75% of the atoms' spin on one Zr, it has 3 O at 2.01 Å, and 3 O atoms have moved 0.9 Å towards it. At a charge of +2, it has 3 O at 2.02 Å, and 3 O atoms have moved 0.8 Å towards it. At a charge of 0, with four unpaired electrons and 73% of the atoms' spin on one Zr, it has 2 O at 2.21 to 2.65 Å, and one O atom has moved 0.8 Å towards it. At a charge of −1, with three unpaired electrons and 64% of the atoms' spin on one Zr, it has 1 O at 2.20 Å, and one O atom has moved 0.8 Å towards it.", "At a charge of +4, DD-RSH-CAM leaves a force of 0.9 eV/Å, net of any in the perfect cell, on an atom, so that state might gain up to some tenths of an eV by relaxing.", "The charge −1 is stable by only 0.01 eV, which is within this method's error, so it may not be stable at all."]}, "run_times": {"this_property": ["Our DFT code, r²SCAN DFPT permittivity and Born charges with their ground state (15 atoms, 4×4×4 k-mesh, further k-points of its own for the field's response): 13 s on 16 vCPUs (AMD EPYC).", "Our DFT code, RPA@r²SCAN dielectric matrix at one q-point with its ground state (15 atoms, 4 k-points, 1,089 empty bands, 150 eV screening cutoff): 20 s on 16 vCPUs (AMD EPYC).", "Our DFT code, DD-RSH-CAM single point (15 atoms, 3×3×3 k-mesh): 20 s on 16 vCPUs (AMD EPYC).", "Our DFT code, DD-RSH-CAM's screened stand-in single point with band energies (15 atoms, 3×3×3 k-mesh, bands at 1 k-point): 29 s on 16 vCPUs (AMD EPYC).", "Our DFT code, r²SCAN single point (15 atoms, 4×4×4 k-mesh): 7 s on 4 vCPUs (Intel Xeon 6975P-C).", "Our DFT code, HSE06 single point with band energies (15 atoms, 3×3×3 k-mesh, bands at 1 k-point): 19 s on 16 vCPUs (AMD EPYC).", "Our DFT code, r²SCAN single point with band energies (15 atoms, 4×4×4 k-mesh, bands at 4 k-points): 6 s on 4 vCPUs (Intel Xeon).", "Our DFT code, r²SCAN DFPT Γ-point phonons, permittivity and Born charges with their ground state (15 atoms, 4×4×4 k-mesh, further k-points of its own for the field's response): 73 s on 4 vCPUs (AMD EPYC 9R45).", "pydefect, finite-size charge corrections, 37 runs: 2 s each on 4 vCPUs, summing to 74 s.", "Its runs, timed or not, include those on the perfect crystal, and the semilocal search for the defect's structures."]}}